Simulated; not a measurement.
{"material": "amorphous SiO₂/largely crystalline HfO₂ with an oxide layer of 75% La and 25% Tl", "family": "dipole layers between amorphous silica and largely crystalline hafnia", "design": {"dopant": "Tl", "codopant": "La", "share": 75}, "added_cations_1e14_per_cm2": {"La": 5.44, "Tl": 1.81}, "method": "Learned potentials made this structure. NEP89 quenched the two films, and PET-MAD relaxed them, and then, with every mass set to 25 u, melted the middle of the stack at 5000 K, held it at 3200 K for 4.5 ps, cooled it to 1400 K in 9 ps and then to 100 K, and relaxed it. r²SCAN at 500 eV (PAW, Γ point, dipole correction) then relaxed it for up to 12 steps, towards 0.12 eV/Å. Atoms tagged 0 stayed where the potentials put them, and those tagged 2 moved as one body. The undoped stacks' and crystalline oxides' values were calculated beforehand in the DFT code, with the same PAW files. A threshold shift is the vacuum step of a blank, which is the same stack with a layer of HfO₂, less this stack's.", "check_against_measurements": "This method missed its check: for six elements, differences between mean shifts were 0.32 V off, where 0.25 was allowed and predicting no change gives 0.44. That supports a large change's direction, and not its size. The other quantities are unchecked. No measured shift was compared for Tl.", "limits": "There is no silicon channel, gate metal or fixed charge, and the layer was put at the interface by hand. The potentials have no explicit long-range electrostatics. PET-MAD's energies favour large dipoles more than r²SCAN's do, so it probably exaggerates differences between layers. The slab's free faces can set its gap. The melt's height is fixed by an assumed volume for each oxide, which the added thickness mostly repeats.", "note": "This is one small glass. Its step scatters from glass to glass by 0.6 to 1.2 V, depending on the layer, so only the mean of many is a prediction. A state's shares are as the DFT code divides it among the atoms, and another division would give other shares.", "zero_of_the_shifts": "The blank only adds HfO₂ to HfO₂, which should shift nothing, yet its vacuum step lies 0.26 ± 0.05 V from that of the stack with no layer, for an unknown cause. So the zero of these shifts is unsure by about that much, and those from the blank were mostly more negative than the measured ones.", "threshold_shift_of_all_cells_V": {"mean": -0.825, "standard_error": 0.069, "cells": 127, "mean_from_the_stack_with_no_layer": -0.556}, "r2SCAN": {"vacuum_step_hafnia_less_silica_eV": -0.389, "slab_gap_eV": 4.173, "highest_filled_state_shares": {"O": 0.95, "Si": 0.0, "Hf": 0.04, "La": 0.01, "Tl": 0.0}, "lowest_empty_state_shares": {"O": 0.49, "Si": 0.06, "Hf": 0.03, "La": 0.35, "Tl": 0.08}, "threshold_shift_V": -0.782, "largest_force_left_eV_per_angstrom": 0.055, "dopants": {"La": {"effective_coordination_number": 5.04, "oxygen_bond_angstrom": 2.392, "share_of_its_oxygens_on_Si": 0.5, "share_of_its_oxygens_on_Hf": 0.58}, "Tl": {"effective_coordination_number": 4.92, "oxygen_bond_angstrom": 2.683, "share_of_its_oxygens_on_Si": 0.91, "share_of_its_oxygens_on_Hf": 0.18}}, "Si_O_Si_bridges": 40, "oxygens_on_one_Si": 16, "O_O_bonds": 0}, "structure_from_the_learned_potentials": {"cell_angstrom": [10.5, 10.5, 29.0], "elements": "O O O O O Si Si O O O O O O O Si O O Si O O O Si Si Si Si O O Si O O O Si O Si O O O O O O O Si O O O Si O Si O O Si Si O O Si O Si O O Si Si O O O Si O Si O O Si O Si Hf Hf Hf Hf Hf O O O O Hf O O Hf O Hf Hf Hf O O O O Hf O Hf O O O O O O O O O O O O O O O Hf Hf O Hf O Hf O O O Hf O Hf O O O O Hf O Hf O Hf Hf Hf O O O O O O O O O Hf O La O Tl La O La O O O La O La O Tl La O O", "tags": "111011110011111000011110100010110000011011011000010000010010110001100001212121212122212122111222111222212211211212212212111122111111212212212211111111111111111111", "positions_angstrom": [[1.789, 4.946, 14.807], [2.454, 5.924, 12.307], [2.018, 4.94, 9.909], [6.349, 4.383, 5.531], [6.979, 8.928, 9.159], [5.058, 5.144, 13.975], [1.592, 0.627, 16.938], [8.624, 5.987, 13.471], [3.03, 7.819, 5.884], [0.044, 4.913, 8.262], [10.336, 0.226, 9.754], [6.375, 2.931, 9.75], [7.752, 7.477, 11.595], [3.892, 2.024, 9.622], [2.428, 6.258, 13.921], [4.617, 9.996, 6.052], [5.6, 1.878, 5.538], [1.66, 4.864, 8.318], [2.139, 3.711, 7.286], [2.223, 2.033, 16.377], [7.618, 4.766, 11.231], [5.234, 2.301, 8.78], [2.469, 8.86, 9.218], [7.954, 4.515, 5.796], [7.528, 5.948, 12.35], [3.749, 8.804, 8.233], [10.024, 2.492, 7.217], [2.183, 3.877, 5.665], [6.0, 5.947, 12.869], [4.959, 3.397, 7.611], [9.713, 8.898, 15.156], [7.7, 3.273, 10.623], [3.728, 3.622, 5.235], [8.817, 10.15, 5.932], [9.662, 0.844, 5.2], [1.021, 2.878, 5.07], [1.15, 9.013, 8.23], [4.729, 0.537, 11.622], [7.036, 6.59, 9.303], [2.187, 6.271, 7.723], [2.369, 7.568, 10.21], [1.651, 6.257, 10.911], [5.723, 0.973, 8.01], [9.426, 8.332, 9.633], [1.542, 7.569, 14.22], [6.803, 7.678, 8.083], [1.872, 5.429, 5.256], [10.202, 9.527, 8.714], [5.679, 7.827, 6.914], [2.271, 1.674, 11.707], [5.149, 3.364, 5.983], [10.038, 2.383, 5.59], [9.385, 9.998, 7.433], [8.171, 4.303, 7.411], [5.798, 0.552, 6.428], [2.68, 10.166, 10.126], [9.48, 3.697, 8.159], [8.848, 3.365, 5.05], [7.91, 2.19, 11.782], [4.233, 8.568, 6.719], [7.928, 7.854, 10.031], [9.046, 3.178, 9.648], [7.244, 10.468, 6.049], [8.555, 5.945, 5.279], [9.135, 7.288, 5.998], [0.015, 0.218, 16.65], [3.414, 0.954, 10.806], [8.223, 7.359, 7.357], [0.26, 7.228, 6.176], [1.817, 6.752, 6.212], [8.934, 8.699, 5.197], [1.207, 5.46, 16.294], [1.127, 1.367, 23.514], [5.236, 4.856, 19.824], [3.722, 3.117, 22.429], [0.016, 8.2, 19.767], [8.97, 6.617, 22.406], [3.894, 3.098, 20.259], [2.605, 4.866, 22.134], [9.148, 4.846, 18.381], [7.85, 4.868, 22.121], [0.062, 4.828, 19.786], [5.092, 3.121, 23.903], [7.535, 10.111, 23.939], [6.387, 1.366, 23.525], [6.793, 1.718, 18.014], [3.723, 6.619, 22.426], [9.538, 0.391, 14.753], [8.968, 10.117, 22.405], [2.279, 3.115, 23.95], [0.363, 1.588, 13.883], [1.25, 3.198, 19.866], [4.136, 10.158, 20.315], [6.387, 4.867, 23.523], [10.337, 3.117, 23.881], [1.131, 4.864, 23.516], [1.461, 8.496, 18.451], [1.628, 1.002, 18.566], [9.249, 3.158, 20.375], [5.132, 1.373, 21.944], [5.132, 8.367, 21.942], [7.536, 6.617, 23.937], [2.278, 6.617, 23.943], [1.241, 6.434, 19.863], [7.851, 8.366, 22.118], [10.379, 1.37, 21.924], [4.246, 3.974, 13.209], [9.304, 1.768, 18.342], [10.38, 8.371, 21.926], [2.233, 9.783, 16.261], [4.282, 1.868, 18.049], [6.388, 8.364, 23.521], [7.83, 6.536, 18.595], [7.535, 3.118, 23.939], [1.131, 8.368, 23.514], [6.854, 8.195, 18.076], [3.72, 10.12, 22.426], [5.091, 10.12, 23.898], [10.38, 6.343, 16.138], [2.276, 10.118, 23.947], [2.868, 6.875, 18.636], [6.445, 3.119, 20.187], [5.286, 1.34, 19.761], [3.983, 6.611, 20.333], [10.338, 6.618, 23.88], [5.091, 6.619, 23.902], [2.236, 6.718, 16.685], [5.465, 8.519, 19.772], [9.689, 10.086, 20.076], [2.708, 3.067, 18.421], [6.473, 6.602, 20.055], [7.899, 3.219, 18.817], [8.968, 3.118, 22.406], [0.054, 1.476, 19.797], [2.604, 1.369, 22.131], [10.379, 4.865, 21.928], [9.485, 8.062, 18.022], [2.606, 8.371, 22.133], [5.13, 4.872, 21.943], [9.174, 6.642, 20.24], [10.335, 10.123, 23.88], [7.851, 1.366, 22.128], [6.602, 10.226, 19.707], [0.631, 8.261, 16.479], [1.257, 4.417, 17.53], [5.693, 2.516, 16.146], [6.638, 4.816, 18.22], [4.706, 5.158, 10.613], [10.289, 1.416, 11.573], [4.809, 1.334, 14.447], [8.104, 10.196, 17.866], [4.234, 8.22, 18.236], [0.143, 6.479, 11.265], [3.739, 4.897, 18.37], [2.702, 2.388, 13.955], [3.984, 6.348, 14.377], [9.916, 7.795, 13.062], [7.705, 0.964, 15.243], [4.501, 8.897, 15.851], [6.468, 0.665, 13.009], [5.864, 4.574, 15.22], [9.036, 10.252, 12.878]]}, "structure_after_r2SCAN": {"cell_angstrom": [10.5, 10.5, 29.0], "elements": "O O O O O Si Si O O O O O O O Si O O Si O O O Si Si Si Si O O Si O O O Si O Si O O O O O O O Si O O O Si O Si O O Si Si O O Si O Si O O Si Si O O O Si O Si O O Si O Si Hf Hf Hf Hf Hf O O O O Hf O O Hf O Hf Hf Hf O O O O Hf O Hf O O O O O O O O O O O O O O O Hf Hf O Hf O Hf O O O Hf O Hf O O O O Hf O Hf O Hf Hf Hf O O O O O O O O O Hf O La O Tl La O La O O O La O La O Tl La O O", "tags": "111011110011111000011110100010110000011011011000010000010010110001100001212121212122212122111222111222212211211212212212111122111111212212212211111111111111111111", "positions_angstrom": [[2.081, 5.121, 14.79], [2.594, 5.981, 12.252], [2.018, 4.954, 9.908], [6.349, 4.383, 5.531], [7.015, 8.914, 9.169], [5.229, 5.261, 13.928], [2.058, 0.842, 16.885], [8.752, 5.923, 13.486], [3.03, 7.819, 5.884], [0.044, 4.913, 8.262], [10.337, 0.213, 9.764], [6.442, 2.932, 9.732], [7.924, 7.458, 11.58], [3.952, 2.032, 9.637], [2.652, 6.402, 13.842], [4.617, 9.996, 6.052], [5.6, 1.878, 5.538], [1.66, 4.864, 8.318], [2.139, 3.711, 7.286], [2.677, 2.238, 16.296], [7.745, 4.743, 11.213], [5.276, 2.314, 8.782], [2.471, 8.884, 9.214], [7.954, 4.515, 5.796], [7.702, 5.935, 12.322], [3.749, 8.804, 8.233], [10.024, 2.492, 7.217], [2.183, 3.877, 5.665], [6.174, 6.014, 12.807], [4.959, 3.397, 7.611], [10.04, 9.044, 15.237], [7.766, 3.244, 10.618], [3.728, 3.622, 5.235], [8.817, 10.15, 5.932], [9.662, 0.844, 5.2], [1.021, 2.878, 5.07], [1.15, 9.013, 8.23], [4.84, 0.51, 11.608], [7.049, 6.582, 9.301], [2.187, 6.271, 7.723], [2.388, 7.586, 10.181], [1.7, 6.288, 10.909], [5.723, 0.973, 8.01], [9.469, 8.287, 9.566], [1.795, 7.73, 14.124], [6.803, 7.678, 8.083], [1.872, 5.429, 5.256], [10.202, 9.527, 8.714], [5.679, 7.827, 6.914], [2.401, 1.679, 11.715], [5.149, 3.364, 5.983], [10.038, 2.383, 5.59], [9.385, 9.998, 7.433], [8.171, 4.303, 7.411], [5.798, 0.552, 6.428], [2.726, 10.182, 10.126], [9.48, 3.697, 8.159], [8.848, 3.365, 5.05], [7.984, 2.154, 11.766], [4.233, 8.568, 6.719], [7.99, 7.821, 10.009], [9.098, 3.144, 9.638], [7.244, 10.468, 6.049], [8.555, 5.945, 5.279], [9.135, 7.288, 5.998], [0.48, 0.414, 16.592], [3.52, 0.938, 10.806], [8.223, 7.359, 7.357], [0.26, 7.228, 6.176], [1.817, 6.752, 6.212], [8.934, 8.699, 5.197], [1.614, 5.677, 16.297], [1.74, 1.639, 23.481], [5.802, 5.123, 19.781], [4.335, 3.39, 22.396], [0.598, 8.46, 19.752], [9.583, 6.889, 22.373], [4.479, 3.357, 20.209], [3.218, 5.138, 22.1], [9.696, 5.113, 18.368], [8.464, 5.14, 22.088], [0.633, 5.079, 19.752], [5.706, 3.394, 23.869], [8.148, 10.384, 23.906], [7.0, 1.638, 23.492], [7.315, 1.971, 18.028], [4.336, 6.891, 22.393], [9.853, 0.504, 14.743], [9.581, 10.389, 22.372], [2.892, 3.387, 23.917], [0.596, 1.741, 13.842], [1.829, 3.439, 19.844], [4.697, 10.426, 20.268], [7.0, 5.139, 23.489], [10.95, 3.389, 23.848], [1.744, 5.137, 23.483], [2.014, 8.753, 18.413], [2.133, 1.221, 18.502], [9.824, 3.427, 20.335], [5.745, 1.646, 21.91], [5.746, 8.64, 21.909], [8.149, 6.89, 23.904], [2.891, 6.89, 23.91], [1.812, 6.686, 19.822], [8.464, 8.639, 22.085], [10.992, 1.643, 21.891], [4.419, 4.111, 13.129], [9.861, 2.04, 18.312], [10.993, 8.643, 21.893], [2.692, 9.997, 16.184], [4.794, 2.087, 18.007], [7.002, 8.637, 23.488], [8.393, 6.799, 18.581], [8.148, 3.39, 23.906], [1.744, 8.64, 23.48], [7.39, 8.45, 18.064], [4.333, 10.392, 22.392], [5.704, 10.392, 23.864], [10.784, 6.562, 16.146], [2.89, 10.39, 23.913], [3.409, 7.117, 18.579], [7.023, 3.4, 20.172], [5.852, 1.602, 19.727], [4.559, 6.904, 20.272], [10.951, 6.89, 23.847], [5.704, 6.891, 23.869], [2.664, 6.934, 16.642], [6.005, 8.763, 19.726], [10.254, 10.351, 20.049], [3.254, 3.324, 18.396], [7.054, 6.86, 20.042], [8.446, 3.485, 18.79], [9.582, 3.39, 22.373], [0.612, 1.737, 19.763], [3.217, 1.642, 22.098], [10.993, 5.138, 21.895], [10.033, 8.313, 18.029], [3.22, 8.643, 22.099], [5.743, 5.144, 21.91], [9.762, 6.904, 20.219], [10.948, 10.395, 23.846], [8.464, 1.639, 22.094], [7.157, 10.473, 19.72], [1.075, 8.492, 16.48], [1.75, 4.643, 17.534], [6.181, 2.621, 16.089], [7.18, 5.085, 18.192], [4.747, 5.144, 10.659], [10.447, 1.464, 11.562], [5.172, 1.469, 14.393], [8.643, 10.448, 17.909], [4.769, 8.465, 18.163], [0.216, 6.513, 11.348], [4.266, 5.15, 18.341], [2.988, 2.455, 13.915], [4.212, 6.526, 14.255], [10.049, 7.766, 13.248], [8.036, 1.074, 15.257], [4.933, 9.029, 15.803], [6.647, 0.575, 12.995], [5.987, 4.707, 15.202], [9.31, 10.287, 12.92]]}, "run_times": ["melt and quench of 2 cells with the learned potential PET-MAD, 64 runs (162 atoms): 4,202 to 8,250 s each on 4 vCPUs (AMD EPYC).", "r²SCAN relaxation, 127 runs (162 atoms): 141 to 1,299 s each on 16 vCPUs (AMD EPYC, Intel Xeon).", "HSE06 single point, 4 runs (162 atoms): 503 to 770 s each on 16 vCPUs (AMD EPYC, Intel Xeon)."]}